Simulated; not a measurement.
{"formula": "Cr(OH)F", "space_group": "P2_12_12_1", "property": "a calculation that gave no result", "of": {"calculation": "Bader's analysis"}, "method": {"name": "Bader's analysis, for the crystal as relaxed in r²SCAN+U (U = 1 eV on Cr)", "program": "dft"}, "notes": ["The remaining notes are on the crystal's structure and ground state.", "In our tests on oxides, the gap in r²SCAN with a U missed measured ones by 0.5 eV on average, and was about as often too wide as too narrow.", "r²SCAN+U can choose the wrong magnetic order, or give one to a crystal that really has none."], "structure": {"cell": {"a": 4.7, "b": 5.176, "c": 6.37}, "sites": [["Cr", "4a", 0.2264, 0.0245, 0.1258], ["O", "4a", 0.0007, 0.3704, 0.1212], ["H", "4a", 0.1591, 0.4931, 0.1078], ["F", "4a", 0.0631, 0.3059, 0.6284]], "relaxed_in": "r²SCAN+U (U = 1 eV on Cr)", "starting_structure": "a calculated one from the Open Quantum Materials Database"}, "ground_state": {"method": "r²SCAN+U", "program": "dft", "energy_above_hull_meV_per_atom": 109, "magnetic_order": "antiferromagnetic"}, "notes_on_the_results": {"notes": ["The DFT code has no result, since this run didn't finish."]}, "run_times": {"this_calculation": ["r²SCAN+U single point with Bader charges, stopped by an error, 3 runs (16 atoms, 240 k-points, spin-polarised): 3.4 to 3.8 min each on 16 vCPUs (Intel Xeon), summing to 11 min."]}}